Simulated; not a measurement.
{"formula": "Cs3PuF7", "space_group": "Cm", "property": "refractive index and optical absorption", "method": {"name": "r²SCAN by independent particles, moved to HSE06's gap, without excitons, local fields, phonons or spin–orbit coupling", "program": "dft", "known_error": "We have no test on magnets, and in our tests on 54 other crystals with direct gaps over 1.2 eV, it missed the refractive index measured below the gap by 3% on average."}, "notes": ["Spin–orbit coupling, which is left out, splits a partly filled f shell, and may change the gap and this spectrum markedly.", "The onsets share the error of HSE06's gap. We have no test on such magnets, and in our tests on four magnetic dioxides of actinides HSE06 missed the measured gap by 0.3 eV on average.", "Coordinates of k are in the reciprocal axes of the conventional cell.", "The remaining notes are on the crystal's structure and ground state.", "A partly filled 5f shell has several states in r²SCAN, and a calculation can end in one that is up to 0.1 eV per atom above the lowest, with another gap and another ranking of the magnetic orders.", "r²SCAN puts the filled 5f levels of plutonium too high and the empty ones too low, so the real gap may be much wider than r²SCAN's, as it was by 1.5 to 2 eV in our tests of three dioxides.", "r²SCAN can choose the wrong magnetic order, or give one to a crystal that really has none."], "caution": "Some of these results are doubtful; see the notes after them.", "structure": {"cell": {"a": 9.469, "b": 9.002, "c": 7.638, "beta": 124.72}, "sites": [["Cs", "2a", 0, 0, 0], ["Cs", "4b", 0.0017, 0.2616, 0.4926], ["Pu", "2a", 0.5435, 0, 0.0242], ["F", "2a", 0.3712, 0, 0.1368], ["F", "2a", 0.6307, 0, 0.806], ["F", "2a", 0.8348, 0, 0.2319], ["F", "4b", 0.1292, 0.2953, 0.2213], ["F", "4b", 0.3783, 0.1734, 0.7931]], "relaxed_in": "r²SCAN", "starting_structure": "a calculated one from the Alexandria database"}, "values": {"refractive_index_at_long_wavelengths": 1.47, "electronic_permittivity": 2.15, "refractive_index_at_589_nm": 1.48, "refractive_index_at_589_nm_by_polarisation": {"nearly perpendicular to the bc plane": 1.47, "at 4° from c": 1.48, "along b": 1.48}, "birefringence_at_long_wavelengths": 0.011, "birefringence_at_589_nm": 0.012, "abbe_number": 75, "onset_of_direct_absorption_at_1_per_μm_eV": 6.15, "onset_above_band_gap_eV": 2.06, "onset_of_direct_absorption_at_10_per_μm_eV": 7.05, "direct_absorption_at_589_nm_per_μm": 0, "efficiency_of_an_ideal_solar_cell_0.5_μm_thick_by_direct_absorption_percent": 0.0}, "ground_state": {"method": "r²SCAN", "program": "dft", "energy_above_hull_meV_per_atom": 0, "magnetic_order": "ferromagnetic", "kind_of_order_is_decided_in_this_method": false}, "notes_on_the_results": {"notes": ["Every transition is moved up by 2.38 eV, which makes the least direct gap 4.10 eV, as in HSE06. That is also its band gap.", "The transition across r²SCAN's least direct gap, at the zone-boundary point k = (0, 1, 0), is forbidden or nearly so: its Kane energy 2|p|²/m is under 0.01 eV. No transition at that point up to 3.0 eV higher has a mean Kane energy of 1 eV.", "Direct absorption that is under 1 per μm, but can still matter in a thick piece, begins at the least direct gap of 4.10 eV.", "Some polarisation reaches 1 per μm at 4.10 eV, and each has done so by 6.14 eV. But they don't all reach it at once until 6.44 eV.", "Up to 11 eV, the mean ε₂, smoothed by 0.1 eV, has peaks of 0.38 at 7.1 eV, 1.1 at 8.7 eV and 0.71 at 10.2 eV.", "The shift exceeds the gap that it corrects, so the strength of the absorption near the edge is uncertain. Where that absorption is strong, the index is uncertain too, even at long wavelengths. In a magnet one shift for all transitions is crude, and those within an ion's own shell, which colour many such crystals, are missing. With Pu, spin–orbit coupling could lower the edge by anything from almost nothing to about 1.2 eV, and no value from this spectrum is corrected for that. If p, d or f levels of Pu form a band edge, spin–orbit coupling mixes them, which can brighten a weak or forbidden transition, though not one that parity forbids, and can shrink the spread between polarisations. r²SCAN misplaces the f levels of Pu, so the transitions from or to them are unreliable.", "The remaining notes are on the crystal's structure and ground state.", "The crystal's relaxation moved far from the starting structure.", "The ground state's moments on plutonium are the spins alone, without the orbital moments that spin–orbit coupling brings. The real moments on plutonium, and their order, may be quite different, or they may vanish.", "The magnetic order is undecided, since the lowest states are too close to rank with confidence."]}, "run_times": {"this_property": ["HSE06 single point with band energies, 2 runs (11 atoms, 32 k-points, bands at 2 k-points, spin-polarised): 3.9 to 5.0 min each on 16 vCPUs (AMD EPYC).", "PBEsol+U single point, 2 runs (11 atoms, 12 k-points, spin-polarised): 10 to 34 s each on 4 vCPUs (AMD EPYC).", "PBEsol+U search for the lowest filling of the orbitals (11 atoms, 12 k-points, spin-polarised, light settings): 44 s on 4 vCPUs (AMD EPYC).", "r²SCAN single point with independent-particle optics, 2 runs (11 atoms, 192 k-points, spin-polarised): 67 s (1 k-point for the optics, 32 empty bands) and 8.1 min (62 empty bands, k·p interpolation between the k-points) on 16 vCPUs (AMD EPYC).", "Together these used 4.9 vCPU-hours."]}}